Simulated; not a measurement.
{"formula": "ScInF4", "space_group": "C2/c", "property": "point defect", "of": {"defect": "Hf on Sc's site"}, "method": {"name": "r²SCAN supercell at one k-point, searched from several starting structures in PBEsol, corrected for its size, and set against HSE06's band edges", "program": "VASP 6.6.1, with our DFT code for the band edges and the permittivity, and pydefect 0.10.1 for the correction"}, "notes": ["Charges from +1 to −3 were calculated, in a supercell of 60 atoms whose images lie 10.3 Å apart. There, at one mean-value k-point, away from Γ, VASP relaxed 19 defect structures with PBEsol, and then, with r²SCAN, the best at each charge that the defect held. A relaxation stops, often at its first step in the second functional, once it is predicted to gain under 4 meV more in the first or 8 meV in the second, and that gain is counted. One that runs out of steps may have up to 50 meV left. The size correction (after Kumagai and Oba) uses a static permittivity of 13 to 39 by axis.", "Each charge's spin was chosen at a k-point that splits degenerate levels, and in PBEsol unless another came close there, so a higher one may be the true one. Only the nearest neighbours are listed, so longer bonds may be left out.", "Spin–orbit coupling is left out, though it is strong in the 5d shell of Hf, so any level or spin that involves that shell is less sure.", "The remaining notes are on the crystal's structure and ground state.", "The gap of a halide in r²SCAN is typically 25 to 35% too narrow, by our tests."], "caution": "Some of these results are doubtful; see the notes after them.", "structure": {"cell": {"a": 13.426, "b": 5.235, "c": 5.733, "beta": 106.05}, "sites": [["Sc", "4c", 0.25, 0.25, 0], ["In", "4e", 0, 0.2521, 0.25], ["F", "8f", 0.1078, 0.1024, 0.9403], ["F", "8f", 0.2084, 0.4564, 0.6865]], "relaxed_in": "r²SCAN", "starting_structure": "a calculated one from the Alexandria database"}, "values": {"stable_charges": null, "transition_levels": null}, "ground_state": {"method": "r²SCAN", "program": "our DFT code", "energy_above_hull_meV_per_atom": 16, "magnetic_order": "none"}, "notes_on_the_results": {"notes": ["The band edges are HSE06's, by our DFT code, 3.7 eV apart. Aligned by the mean electrostatic potential, HSE06's valence-band top lies 0.20 eV below r²SCAN's, and its conduction-band bottom 0.46 eV above r²SCAN's, whose gap is 3.00 eV with the supercell's settings. Unless it is said below, a deep level stays put while those edges move, so its depth changes by that edge's shift.", "The defect's levels aren't settled, since at a charge of −3 the whole cell rearranged. Started from the same rearrangement, the perfect supercell gains nothing that matters in PBEsol, so the rearrangement is the defect's own, and reaches too far for this cell.", "The study goes on without counting those runs of the defect, so none of the numbers below is settled. That leaves no calculated state at a charge of −3, though one there may be stable. It may lie far lower, so any formation energy below may be far too high, and any charge beyond those that were calculated is a guess. As the Fermi level rises through the gap, the defect's charge goes from +1 to 0, then −2. (+1/0) lies 2.29 eV above the valence-band top and 1.38 eV below the conduction-band bottom: its electron traps itself on a single Sc (one with 6 F neighbours). That comes from the closed shell's own orbital, counted from the band edge, which avoids the self-interaction that spreads such a carrier. This level moves with that edge, so HSE06's shift is no part of its depth. (0/−2) isn't settled: it comes out 3.18 eV above the valence-band top and 0.49 eV below the conduction-band bottom, but would move towards the trapped electron's level by as much as that one is too deep, divided by its change of charge. The crossing (+1/−2) doesn't depend on that, and lies 2.89 eV above the valence-band top. A missing state could only deepen the donor level.", "At a charge of +1, it has 6 F at 1.96 to 2.00 Å, where Sc had 6 F at 2.00 to 2.04 Å. At a charge of −2, with one unpaired electron and 64% of the atoms' spin on two In and one Hf, it has 6 F at 2.02 to 2.19 Å, where Sc had 6 F at 2.00 to 2.04 Å, and lies 0.4 Å off the site, and one F atom has moved 1.2 Å off its site. At a charge of 0 the defect has the trapped electron. 94% of its orbital is on one Sc. The Sc's 6 bonds to F, of 2.00 to 2.12 Å, lengthen by between 0.11 and 0.16 Å.", "Formation energy, not settled: 0.91 eV with the Fermi level in mid-gap (−0.93 eV at the valence-band top and 0.38 eV at the conduction-band bottom), under the conditions of growth that favour the defect most, with chemical potentials, counted from the elements at 0 K, of −5.42 eV for Hf and −5.78 eV for Sc, in equilibrium with elemental In, solid InF₂ from Alexandria, solid ScF₃ from the Materials Project and solid InHf₃F₁₅ (structure by analogy). Where the energy is below zero, the defect would form until it had moved the Fermi level. These energies put the crystal 16 meV per atom above its competing phases of other formulas, which is within the functional's error, so it is taken as level with them, which narrows the chemical potentials' range or fixes them.", "At a charge of 0 the defect can capture a hole from the valence-band top, which frees 2.29 eV. Its luminescence isn't settled, since its levels aren't, so these numbers are only for information. The atoms then move, by 3.0 amu^½ Å in mass-weighted distance, and give 1.38 eV to phonons, so the emission peaks at 0.92 eV. Of that relaxation, 0.45 eV is the correction for the cell's size, mostly for the ions' polarisation beyond it. The motion and its forces are only those within the cell. By the forces that set off that motion, the phonons' mean energy is 56 meV, and so the Huang–Rhys factor is 25. That makes the band 0.65 eV wide at half its height in the cold, and 0.73 eV at 300 K. The two states' parabolas cross 0.15 eV up, which is the classical barrier to capture without light. Any error in HSE06's gap passes into these energies.", "At a charge of −3 at least one starting structure didn't settle, or rearranged the whole cell, and is left out. Where Hf has a partly filled d or f shell, its levels are less sure, since r²SCAN misplaces such a shell.", "These further numbers aren't settled. A state at a charge of −3 isn't counted, since the whole cell rearranged. If it is counted, then by r²SCAN's own states, at +1, 0, −1, −2 and −3, without the trapped one, (+1/−3) lies 0.93 eV below the conduction-band bottom."], "on_the_method": {"known_error": "Twenty donors' levels were 0.15 eV from measured ones on average, but the seven deeper than 0.1 eV were 0.4 off and the worst 1.4; formation energies were 0.5 eV off for Schottky and Frenkel pairs, nearly all in halides, and a like calculation of neutral oxygen vacancies was 0.8 eV off."}}, "run_times": {"this_property": ["Our DFT code, r²SCAN single point (12 atoms, 48 k-points): 6 s on 4 vCPUs (AMD EPYC).", "Our DFT code, HSE06 single point with band energies (12 atoms, 48 k-points, bands at 2 k-points): 67 s on 16 vCPUs (AMD EPYC).", "Our DFT code, r²SCAN single point with band energies (12 atoms, 100 k-points, bands at 4 k-points): 9 s on 4 vCPUs (AMD EPYC).", "Our DFT code, r²SCAN DFPT Γ-point phonons, permittivity and Born charges with their ground state (12 atoms, 75 k-points, further k-points of its own for the field's response): 51 s on 16 vCPUs (AMD EPYC).", "pydefect, finite-size charge corrections, 28 runs: 2 to 3 s each on 4 vCPUs, summing to 75 s.", "Its runs, timed or not, include those on the perfect crystal, and any on an element, but not those behind its hull of competing phases."]}}